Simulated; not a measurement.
{"film": "amorphous ZnSnO₃", "gas": "NH₃", "bond": "Sn–O", "reaction": "Sn–O + NH₃ → Sn–NH₂ + H–O", "method": "Plane-wave PAW DFT in VASP 6.6.1, at Γ, in fixed periodic cells with one molecule and no spin. The learned potential PET-MAD, with D3(BJ), proposed paths from each bond's roomiest sides, chose the bonds that DFT repeats, and chose the optimiser's steps. r²SCAN+rVV10 converged every minimum and saddle on its own forces at 400 eV, and relaxed down both sides of each saddle. Vibrations, and the energies that an outcome or a doubt quotes, are also at those settings. The other energies are single points at those structures, at 600 eV and with harder PAW datasets for most non-metals, in r²SCAN+rVV10, r²SCAN, rev-vdW-DF2 and PBE0-D3(BJ), of which the last three may prefer other structures. The top and the products were also tried as a triplet and with opposed spins, in r²SCAN+rVV10.", "cells": "The film is modelled by 6 periodic cells, with no surface, which were chosen from 8 for a low energy and a wide gap. First the learned potential PET-MAD-S 1.6 quenched them from the melt at a median of about 60 K/ps, with springs to keep hot anions from pairing. r²SCAN, in an earlier build of our DFT code, then aged each by keeping whichever of over 100 local disturbances lowered it, and r²SCAN+rVV10 relaxed it to zero stress. This record uses 2 of them, with their atoms relaxed again in VASP.", "atoms_in_a_cell": {"O": 63, "Sn": 21, "Zn": 21}, "check_against_measurements": "These reactions missed our check against the literature, which is thin, and covers only H₂O and H₂ at Si–O, Ge–O, Si–Si and Si–N. With zero-point energies, r²SCAN+rVV10's lowest energies of reaction were 0.5 to 1.6 eV under four measured enthalpies, in silica, a sodium silicate and amorphous silicon, with one sign right. That mean error of 1.1 eV, or 530% of their size, misses both our first mark of 35% and the looser 0.3 eV that replaced it. Looking afterwards, we found each measured value between our lowest and typical ones, so these quickly made cells' most strained bonds are probably weaker than those that such measurements see. Only two of three measured orders were right, as H₂ came out harder to free from silicon than from its nitride. Two barriers met their mark of 25% on average, which says little: H₂'s release from silicon was 36% too high, and SiO₂'s typical barrier for H₂O matched a value that a model only extrapolates from the growth of cracks.", "known_errors": "In 14 such reactions of small molecules, all four functionals put the top too low against CCSD(T), by 0.16 to 0.23 eV on average (12 to 18%). So their agreement doesn't bound the error, and a rate may be 10³ to 10⁴ times too high at 25 °C, though tunnelling would raise the true one. Their energies of reaction were 0.03 to 0.05 eV off (4 to 8%). At 26 bonds in films, none of them a sulphide or selenide, our second DFT code agreed in r²SCAN+rVV10 to about 0.01 eV (1 to 2%). So did a 2×2×2 mesh, but for In₂O₃ and silicon's Si–Si, where it was 0.05 to 0.08 eV higher (3 to 13%). The search can miss the molecule's lowest pose near a bond, which leaves a barrier too low. The rest is by the learned potential. In a cell twice as wide, tops moved by 0.05 eV on average (3%) and products by 0.08 eV (13%), mostly down. The choice of random bonds leaves a typical value unsure by about 0.2 eV (11% of a top, and 27% of an energy of reaction), and a lowest value depends on these cells' few most strained bonds. The search is less sure in a film with a metal. In three of six such cases, twice the effort found a top or products 0.3 to 0.4 eV lower (about half the lowest values' mean size). It moved medians by up to 0.4 eV (45% of their mean size) for H₂O, and by up to 1.9 eV (160%) for HBr in Al₂O₃, so a large molecule's typical values in a dense film mean little.", "definitions": "The molecule H–Y splits across one of the film's bonds M–X, to give M–Y and X–H. Here M is Sn, X is O, and Y is the molecule's N. At a metal, Y usually ends among several cations, of which M is only one and needn't be the nearest, so a film's different bonds can give much the same products. Energies over the free gas include the strain of making room in a cell of fixed volume, which a surface would spare, and which can outweigh the bonds' own energies in a dense film or for a large molecule. The molecule reacts alone, inside the film. A second molecule, a surface, a charge or a radical can lower the barrier greatly. Other reactions, as where H goes to an atom that isn't bonded to M, weren't searched, and may be easier or end lower. These products too may lie lower once they have moved further apart. The top is the path's highest saddle, and the barrier counts from the lowest minimum found before it, which is usually the intact molecule near the bond or bound to M. Its way through the film to that minimum isn't included, and may be the slower step. The potential also proposed other forms of the molecule and of the products near the path's two ends, and the ways between those and the path weren't followed. The energy of reaction is that of the products' lowest form found. Where the film relaxed lower once the gas was taken away, energies count from that. Rates are for one bond, by harmonic transition-state theory, with no tunnelling or back reaction. Only the molecule, M, X and X's own H vibrate, none more softly than 60 cm⁻¹. A prefactor goes with the barrier as given, and so holds the zero-point term. The rate at 1 bar is the rate once there times the chance that a molecule is there, in equilibrium with an ideal gas, and free energies have each gas at 1 bar. The film needn't last at these temperatures.", "search": "The cells have 237 such bonds. The potential searched 16 at random, and 16 more whose tops or products were their cell's lowest in a quicker look at the rest. At the random ones it found a saddle at 15 and no path at 1. Those counts aren't DFT's.", "summary_eV": {"the lowest top over the free gas": {"note": "None is given, as at a bond that DFT didn't try or didn't finish the potential puts the path 0.5 eV or more under DFT's lowest."}, "the barrier at the bond with the lowest top": {"note": "None is given, as at a bond that DFT didn't try or didn't finish the potential puts the path 0.5 eV or more under DFT's lowest."}, "the lowest energy of reaction": {"r²SCAN+rVV10": -0.03, "r²SCAN": 0.32, "rev-vdW-DF2": 0.31, "PBE0-D3(BJ)": -0.02}, "a typical top over the free gas": {"r²SCAN+rVV10": 2.31, "r²SCAN": 2.66, "rev-vdW-DF2": 2.56, "PBE0-D3(BJ)": 2.34, "note": "It's over 3 bonds. M and X stay bonded at 1 of them. A doubt at one of them: It isn't known whether the film goes back to what it was once the gas is taken away. The path's stretches weren't all joined by saddles' own descents, so it may have a further hump. A doubt at one of them: With the gas taken from the path's start, the film relaxes to a form 1.60 eV over its first, so energies over the bare film may be too high by as much, and the barrier off by as much. The path's stretches weren't all joined by saddles' own descents, so it may have a further hump. A doubt at one of them: With the gas taken from the path's start, the film relaxes to a form 0.19 eV over its first, so energies over the bare film may be too high by as much, and the barrier off by as much."}, "a typical barrier": {"note": "None is given at a metal, where it would mostly measure dragging a bound molecule from another cation to a crowded bond."}, "a typical energy of reaction": {"r²SCAN+rVV10": 1.46, "r²SCAN": 1.82, "rev-vdW-DF2": 1.68, "PBE0-D3(BJ)": 1.53, "note": "It's over 3 bonds. M and X stay bonded at 1 of them. A doubt at one of them: It isn't known whether the film goes back to what it was once the gas is taken away. A doubt at one of them: With the gas taken from the path's start, the film relaxes to a form 1.60 eV over its first, so energies over the bare film may be too high by as much, and the barrier off by as much. A doubt at one of them: With the gas taken from the path's start, the film relaxes to a form 0.19 eV over its first, so energies over the bare film may be too high by as much, and the barrier off by as much."}}, "methods_agree_on": {"the sign of the lowest energy of reaction": false, "the sign of a typical energy of reaction": true, "the order of the bonds' tops": true, "the order of their energies of reaction": true}, "bonds": [{"cell": 1, "atoms_M_and_X": [65, 37], "chosen_for": "a low top", "no_result": "r²SCAN+rVV10 gave no result here. The search hadn't ended after 46 DFT calculations."}, {"cell": 1, "atoms_M_and_X": [75, 36], "chosen_for": "being typical", "outcome": "The path has one saddle. The barrier counts from another minimum of the molecule's, which lies 0.87 eV under the path's start. The molecule rests on another atom than M, and the barrier includes its move from there, where it may split more easily. With the rest of the film held, the reacting atoms have no unstable vibration at the top, so their softest stands in for it, and any rate is rougher.", "over_the_free_gas_and_the_bare_film_eV": {"before the top": {"r²SCAN+rVV10": 1.26, "r²SCAN": 1.63, "rev-vdW-DF2": 1.47, "PBE0-D3(BJ)": 1.32}, "top": {"r²SCAN+rVV10": 2.53, "r²SCAN": 2.91, "rev-vdW-DF2": 2.66, "PBE0-D3(BJ)": 2.64}, "products": {"r²SCAN+rVV10": 2.03, "r²SCAN": 2.41, "rev-vdW-DF2": 2.13, "PBE0-D3(BJ)": 2.12}}, "barrier_eV": {"r²SCAN+rVV10": 1.27, "r²SCAN": 1.28, "rev-vdW-DF2": 1.19, "PBE0-D3(BJ)": 1.32}, "r²SCAN+rVV10": {"zero-point_energies_to_add_eV": {"before the top": 0.19, "top": 0.1, "products": 0.16}, "bare_film": {"M's_neighbours_Å": "O 2.03, O 2.04, O 2.09, O 2.09, O 2.10, O 2.14", "X's_neighbours_Å": "Zn 1.91, Sn 2.03, Sn 2.06", "angles_at_X_from_M_degrees": [106, 128], "distances_Å": {"M–X": 2.03}, "Bader_charges": {"M": 2.54, "X": -1.28}, "gap_at_Γ_eV": {"r²SCAN+rVV10": 1.24, "PBE0-D3(BJ)": 3.16}}, "before the top": {"distances_Å": {"M–X": 2.08, "M–Y": 3.25, "Y–H": 1.03, "X–H": 2.58}, "Bader_charges": {"M": 2.52, "X": -1.28, "Y": -1.37, "H": 0.47}, "Y's_neighbours_Å": "H 1.02, H 1.03, H 1.03, Sn 2.13", "other_bonds_changed": {"made": {"O–Zn": 1, "Sn–N(Y)": 1}}, "gap_at_Γ_eV": {"r²SCAN+rVV10": 1.21, "PBE0-D3(BJ)": 3.07}}, "top": {"distances_Å": {"M–X": 2.97, "M–Y": 2.08, "Y–H": 1.45, "X–H": 1.03}, "Bader_charges": {"M": 2.48, "X": -1.32, "Y": -1.39, "H": 0.63}, "other_bonds_changed": {"made": {"O(X)–Sn": 1}, "parted": {"O(X)–Zn": 1, "O–Zn": 1}}, "gap_at_Γ_eV": {"r²SCAN+rVV10": 1.21, "PBE0-D3(BJ)": 3.02}}, "products": {"distances_Å": {"M–X": 2.56, "M–Y": 2.08, "Y–H": 2.42, "X–H": 1.01}, "Bader_charges": {"M": 2.49, "X": -1.33, "Y": -1.38, "H": 0.64}, "Y's_neighbours_Å": "H 1.01, H 1.03, Zn 2.03, Sn 2.08", "other_bonds_changed": {"made": {"O(X)–Sn": 1, "Zn–N(Y)": 1}, "parted": {"O(X)–Zn": 1, "O–Zn": 1}}, "gap_at_Γ_eV": {"r²SCAN+rVV10": 1.15, "PBE0-D3(BJ)": 3.0}}, "atoms_about_M_at_the_top_Å": "Sn(M) 0.00 0.00 0.00; O 0.90 1.59 -0.87; O -0.82 -1.32 1.38; N(Y) -0.01 -1.40 -1.54; O 1.86 -0.88 0.42; O -2.04 0.35 -0.45; O -0.49 1.28 1.67; H -0.94 -1.82 -1.50; H(H) -0.16 -0.33 -2.52; H 0.61 -2.19 -1.44; O(X) -0.70 0.48 -2.84; Zn 1.89 -2.90 -0.21; Sn 0.12 2.41 -2.53; O -1.54 2.82 -1.50; Sn -2.60 -0.20 -2.44; O -2.78 -2.01 -1.50; O 0.09 -3.87 -0.26; Zn 1.19 -2.24 -3.49; O 2.29 -2.96 -2.14; O 0.03 -1.24 -4.63; O -0.71 -3.54 -3.33; O -3.25 1.33 -3.54; O -0.36 2.16 -4.53", "rates": {"25 °C": {"log10_prefactor_per_s": 14.3, "log10_rate_once_there_per_s": -7.2, "log10_rate_at_1_bar_per_s": -39.8, "its_range_over_the_methods": [-46.1, -39.8], "free_energy_of_reaction_eV": 2.66}, "400 °C": {"log10_prefactor_per_s": 13.7, "log10_rate_once_there_per_s": 4.1, "log10_rate_at_1_bar_per_s": -15.4, "its_range_over_the_methods": [-18.2, -15.4], "free_energy_of_reaction_eV": 3.36}, "900 °C": {"log10_prefactor_per_s": 13.5, "log10_rate_once_there_per_s": 8.0, "log10_rate_at_1_bar_per_s": -7.0, "its_range_over_the_methods": [-8.6, -7.0], "free_energy_of_reaction_eV": 4.25}}}, "doubts": ["It isn't known whether the film goes back to what it was once the gas is taken away.", "Some of these results are doubtful; see the notes after them."], "notes_on_the_results": {"doubts": ["The path's stretches weren't all joined by saddles' own descents, so it may have a further hump."]}}, {"cell": 2, "atoms_M_and_X": [66, 27], "chosen_for": "low products", "no_result": "r²SCAN+rVV10 gave no result here. The search hadn't ended after 76 DFT calculations."}, {"cell": 2, "atoms_M_and_X": [68, 14], "chosen_for": "a low top", "outcome": "The path has one saddle. With the rest of the film held, the reacting atoms have no unstable vibration at the top, so their softest stands in for it, and any rate is rougher. The products' lowest form is 0.55 eV under the path's own end. M and X stay bonded in the products.", "over_the_free_gas_and_the_bare_film_eV": {"before the top": {"r²SCAN+rVV10": 0.46, "r²SCAN": 0.82, "rev-vdW-DF2": 0.69, "PBE0-D3(BJ)": 0.56}, "top": {"r²SCAN+rVV10": 1.01, "r²SCAN": 1.36, "rev-vdW-DF2": 1.24, "PBE0-D3(BJ)": 1.06}, "products": {"r²SCAN+rVV10": 0.34, "r²SCAN": 0.7, "rev-vdW-DF2": 0.6, "PBE0-D3(BJ)": 0.37}}, "barrier_eV": {"r²SCAN+rVV10": 0.54, "r²SCAN": 0.54, "rev-vdW-DF2": 0.55, "PBE0-D3(BJ)": 0.5}, "r²SCAN+rVV10": {"zero-point_energies_to_add_eV": {"before the top": 0.17, "top": 0.08, "products": 0.13}, "bare_film": {"M's_neighbours_Å": "O 1.96, O 1.97, O 2.03, O 2.03, O 2.25", "X's_neighbours_Å": "Sn 1.96, Zn 1.97, Zn 2.06", "angles_at_X_from_M_degrees": [110, 112], "distances_Å": {"M–X": 1.96}, "Bader_charges": {"M": 2.46, "X": -1.24}, "gap_at_Γ_eV": {"r²SCAN+rVV10": 1.22, "PBE0-D3(BJ)": 3.13}}, "before the top": {"distances_Å": {"M–X": 2.05, "M–Y": 2.15, "Y–H": 1.02, "X–H": 2.05}, "Bader_charges": {"M": 2.5, "X": -1.29, "Y": -1.36, "H": 0.45}, "Y's_neighbours_Å": "H 1.02, H 1.03, H 1.05, Sn 2.15", "other_bonds_changed": {"made": {"O–Zn": 4, "O(X)–Sn": 1}, "parted": {"O–Zn": 2, "O(X)–Zn": 1}}, "gap_at_Γ_eV": {"r²SCAN+rVV10": 1.28, "PBE0-D3(BJ)": 3.2}}, "top": {"distances_Å": {"M–X": 2.23, "M–Y": 2.05, "Y–H": 1.52, "X–H": 1.04}, "Bader_charges": {"M": 2.47, "X": -1.3, "Y": -1.48, "H": 0.58}, "other_bonds_changed": {"made": {"O–Zn": 4, "O(X)–Sn": 1}, "parted": {"O–Zn": 2, "O(X)–Zn": 1}}, "gap_at_Γ_eV": {"r²SCAN+rVV10": 1.28, "PBE0-D3(BJ)": 3.09}}, "products": {"distances_Å": {"M–X": 2.09, "M–Y": 2.02, "Y–H": 3.62, "X–H": 0.99}, "Bader_charges": {"M": 2.47, "X": -1.3, "Y": -1.39, "H": 0.62}, "Y's_neighbours_Å": "H 1.02, H 1.03, Sn 2.02, Zn 2.09", "other_bonds_changed": {"made": {"O–Zn": 4, "Zn–N(Y)": 1}, "parted": {"O–Zn": 2, "O(X)–Zn": 1}}, "gap_at_Γ_eV": {"r²SCAN+rVV10": 1.2, "PBE0-D3(BJ)": 3.08}}, "atoms_about_M_at_the_top_Å": "Sn(M) 0.00 0.00 0.00; O 0.76 1.77 0.45; O 0.56 -0.76 1.79; N(Y) -1.25 -1.24 -1.05; O 1.63 -1.01 -0.96; H(H) -2.10 -0.62 0.04; O(X) -2.06 0.04 0.86; O -0.46 1.40 -1.80; H -1.30 -2.24 -0.81; H -1.59 -1.02 -1.99; Zn 0.75 -1.55 -2.62; Zn -3.29 1.37 -0.09; O -0.47 -3.09 -2.90; O -1.63 -3.92 -0.44; Sn -3.40 -1.24 2.29; O -2.29 -0.64 -3.61; O -2.47 -0.19 3.67; O -4.29 -0.05 -1.41; O -4.50 0.25 1.38; Zn -4.31 -1.87 -0.68; O -3.84 -2.66 0.89", "rates": {"25 °C": {"log10_prefactor_per_s": 14.3, "log10_rate_once_there_per_s": 5.1, "log10_rate_at_1_bar_per_s": -13.5, "its_range_over_the_methods": [-19.5, -13.5], "free_energy_of_reaction_eV": 0.95}, "400 °C": {"log10_prefactor_per_s": 13.6, "log10_rate_once_there_per_s": 9.5, "log10_rate_at_1_bar_per_s": -3.7, "its_range_over_the_methods": [-6.4, -3.7], "free_energy_of_reaction_eV": 1.61}, "900 °C": {"log10_prefactor_per_s": 13.4, "log10_rate_once_there_per_s": 11.0, "log10_rate_at_1_bar_per_s": -0.3, "its_range_over_the_methods": [-1.8, -0.3], "free_energy_of_reaction_eV": 2.45}}}, "doubts": ["Some of these results are doubtful; see the notes after them."], "notes_on_the_results": {"doubts": ["With the gas taken from the path's start, the film relaxes to a form 0.85 eV over its first, so energies over the bare film may be too high by as much, and the barrier off by as much.", "The path's own end is only 0.11 eV under its top, so the way on to the products' lowest form may pass higher."]}}, {"cell": 2, "atoms_M_and_X": [75, 63], "chosen_for": "being typical", "outcome": "The path has one saddle. The molecule rests on another atom than M, and the barrier includes its move from there, where it may split more easily. With the rest of the film held, the reacting atoms have no unstable vibration at the top, so their softest stands in for it, and any rate is rougher. The products' lowest form is 0.23 eV under the path's own end.", "over_the_free_gas_and_the_bare_film_eV": {"before the top": {"r²SCAN+rVV10": 1.15, "r²SCAN": 1.5, "rev-vdW-DF2": 1.45, "PBE0-D3(BJ)": 1.17}, "top": {"r²SCAN+rVV10": 2.34, "r²SCAN": 2.68, "rev-vdW-DF2": 2.64, "PBE0-D3(BJ)": 2.36}, "products": {"r²SCAN+rVV10": 0.99, "r²SCAN": 1.34, "rev-vdW-DF2": 1.29, "PBE0-D3(BJ)": 1.09}}, "barrier_eV": {"r²SCAN+rVV10": 1.19, "r²SCAN": 1.18, "rev-vdW-DF2": 1.19, "PBE0-D3(BJ)": 1.19}, "r²SCAN+rVV10": {"zero-point_energies_to_add_eV": {"before the top": 0.15, "top": 0.08, "products": 0.13}, "bare_film": {"M's_neighbours_Å": "O 2.01, O 2.03, O 2.04, O 2.11, O 2.13, O 2.31", "X's_neighbours_Å": "Sn 2.04, Sn 2.07, Zn 2.23", "angles_at_X_from_M_degrees": [127, 128], "distances_Å": {"M–X": 2.04}, "Bader_charges": {"M": 2.52, "X": -1.26}, "gap_at_Γ_eV": {"r²SCAN+rVV10": 1.22, "PBE0-D3(BJ)": 3.13}}, "before the top": {"distances_Å": {"M–X": 2.03, "M–Y": 3.2, "Y–H": 1.02, "X–H": 1.99}, "Bader_charges": {"M": 2.51, "X": -1.28, "Y": -1.28, "H": 0.43}, "Y's_neighbours_Å": "H 1.02, H 1.02, H 1.03, Sn 2.32", "other_bonds_changed": {"made": {"O–Zn": 7, "O–Sn": 2, "Sn–N(Y)": 1}, "parted": {"O–Zn": 7, "O–Sn(M)": 1, "O–Sn": 1}}, "gap_at_Γ_eV": {"r²SCAN+rVV10": 1.41, "PBE0-D3(BJ)": 3.31}}, "top": {"distances_Å": {"M–X": 2.26, "M–Y": 2.5, "Y–H": 1.62, "X–H": 1.02}, "Bader_charges": {"M": 2.5, "X": -1.3, "Y": -1.39, "H": 0.6}, "other_bonds_changed": {"made": {"O–Zn": 7, "O–Sn": 2, "Sn–N(Y)": 1}, "parted": {"O–Zn": 7, "O–Sn(M)": 1, "O–Sn": 1}}, "gap_at_Γ_eV": {"r²SCAN+rVV10": 1.35, "PBE0-D3(BJ)": 3.29}}, "products": {"distances_Å": {"M–X": 3.44, "M–Y": 2.25, "Y–H": 2.66, "X–H": 1.0}, "Bader_charges": {"M": 2.51, "X": -1.32, "Y": -1.38, "H": 0.66}, "Y's_neighbours_Å": "H 1.02, H 1.03, Sn 2.08, Sn 2.25", "other_bonds_changed": {"made": {"O–Zn": 8, "O–Sn": 4, "O–Sn(M)": 1, "Sn–N(Y)": 1}, "parted": {"O–Zn": 9, "O–Sn": 2, "O–Sn(M)": 1}}, "gap_at_Γ_eV": {"r²SCAN+rVV10": 1.36, "PBE0-D3(BJ)": 3.3}}, "atoms_about_M_at_the_top_Å": "Sn(M) 0.00 0.00 0.00; O 1.45 -1.26 0.20; O -0.11 2.01 0.16; O 0.51 -0.19 -1.99; O 0.48 0.29 2.06; H(H) -2.04 -0.73 -0.28; O(X) -1.65 -1.53 0.23; N(Y) -2.05 0.47 -1.36; O -2.10 0.74 1.80; H -2.27 1.42 -1.07; O 2.56 1.48 0.26; H -2.98 0.06 -1.48; Sn -1.15 -0.05 -3.27; Zn -1.68 -2.80 -1.50; O -2.98 2.85 0.12; O -2.49 -1.57 -2.97; Zn -1.12 -3.33 2.50; Sn -3.73 -2.08 0.84; O -4.43 -0.04 0.62; O -3.62 -2.78 -1.05; O -2.71 1.04 -4.10; O -2.88 -3.77 1.79", "rates": {"25 °C": {"log10_prefactor_per_s": 13.7, "log10_rate_once_there_per_s": -6.3, "log10_rate_at_1_bar_per_s": -36.2, "its_range_over_the_methods": [-41.9, -36.2], "free_energy_of_reaction_eV": 1.59}, "400 °C": {"log10_prefactor_per_s": 13.2, "log10_rate_once_there_per_s": 4.3, "log10_rate_at_1_bar_per_s": -13.7, "its_range_over_the_methods": [-16.3, -13.7], "free_energy_of_reaction_eV": 2.27}, "900 °C": {"log10_prefactor_per_s": 13.0, "log10_rate_once_there_per_s": 7.9, "log10_rate_at_1_bar_per_s": -5.9, "its_range_over_the_methods": [-7.4, -5.9], "free_energy_of_reaction_eV": 3.12}}}, "doubts": ["Some of these results are doubtful; see the notes after them."], "notes_on_the_results": {"doubts": ["With the gas taken from the path's start, the film relaxes to a form 1.60 eV over its first, so energies over the bare film may be too high by as much, and the barrier off by as much.", "The path's stretches weren't all joined by saddles' own descents, so it may have a further hump."]}}, {"cell": 2, "atoms_M_and_X": [81, 51], "chosen_for": "being typical", "outcome": "The path has one saddle. The molecule rests on another atom than M, and the barrier includes its move from there, where it may split more easily. With the rest of the film held, the reacting atoms have no unstable vibration at the top, so their softest stands in for it, and any rate is rougher. M and X stay bonded in the products.", "over_the_free_gas_and_the_bare_film_eV": {"before the top": {"r²SCAN+rVV10": 1.33, "r²SCAN": 1.66, "rev-vdW-DF2": 1.75, "PBE0-D3(BJ)": 1.25}, "top": {"r²SCAN+rVV10": 2.05, "r²SCAN": 2.39, "rev-vdW-DF2": 2.38, "PBE0-D3(BJ)": 2.01}, "products": {"r²SCAN+rVV10": 1.37, "r²SCAN": 1.72, "rev-vdW-DF2": 1.63, "PBE0-D3(BJ)": 1.38}}, "barrier_eV": {"r²SCAN+rVV10": 0.71, "r²SCAN": 0.73, "rev-vdW-DF2": 0.63, "PBE0-D3(BJ)": 0.76}, "r²SCAN+rVV10": {"zero-point_energies_to_add_eV": {"before the top": 0.17, "top": 0.07, "products": 0.15}, "bare_film": {"M's_neighbours_Å": "O 1.96, O 2.06, O 2.07, O 2.09, O 2.10, O 2.12", "X's_neighbours_Å": "Zn 1.97, Sn 2.06, Sn 2.11, Zn 2.13", "angles_at_X_from_M_degrees": [91, 98, 104], "distances_Å": {"M–X": 2.06}, "Bader_charges": {"M": 2.54, "X": -1.29}, "gap_at_Γ_eV": {"r²SCAN+rVV10": 1.22, "PBE0-D3(BJ)": 3.13}}, "before the top": {"distances_Å": {"M–X": 2.06, "M–Y": 3.15, "Y–H": 1.01, "X–H": 2.03}, "Bader_charges": {"M": 2.53, "X": -1.27, "Y": -1.43, "H": 0.45}, "Y's_neighbours_Å": "H 1.01, H 1.03, H 1.05, Sn 2.07", "other_bonds_changed": {"made": {"O–Zn": 4, "O–Sn": 1, "Sn–N(Y)": 1}, "parted": {"O–Zn": 3, "O(X)–Zn": 1}}, "gap_at_Γ_eV": {"r²SCAN+rVV10": 1.26, "PBE0-D3(BJ)": 3.19}}, "top": {"distances_Å": {"M–X": 2.19, "M–Y": 2.65, "Y–H": 1.5, "X–H": 1.04}, "Bader_charges": {"M": 2.53, "X": -1.3, "Y": -1.46, "H": 0.62}, "other_bonds_changed": {"made": {"O–Zn": 3, "O–Sn": 1, "Sn–N(Y)": 1}, "parted": {"O–Zn": 4, "O(X)–Zn": 1}}, "gap_at_Γ_eV": {"r²SCAN+rVV10": 1.27, "PBE0-D3(BJ)": 3.19}}, "products": {"distances_Å": {"M–X": 2.39, "M–Y": 2.11, "Y–H": 2.92, "X–H": 1.0}, "Bader_charges": {"M": 2.5, "X": -1.32, "Y": -1.42, "H": 0.63}, "Y's_neighbours_Å": "H 1.02, H 1.04, Sn 2.08, Sn 2.11", "other_bonds_changed": {"made": {"O–Zn": 6, "O–Sn": 1, "Sn–N(Y)": 1}, "parted": {"O–Zn": 5, "O(X)–Zn": 1}}, "gap_at_Γ_eV": {"r²SCAN+rVV10": 1.33, "PBE0-D3(BJ)": 3.21}}, "atoms_about_M_at_the_top_Å": "Sn(M) 0.00 0.00 0.00; O 1.46 0.92 -0.96; O 1.54 -0.43 1.30; O 0.36 -1.70 -1.15; O -1.93 0.65 -0.56; O(X) -1.00 -0.30 1.92; O -0.40 2.07 0.79; H(H) -1.40 -1.12 1.44; N(Y) -1.77 -1.96 0.25; Zn -2.39 1.10 1.55; H -1.56 -2.71 0.92; Sn 0.61 -0.58 3.27; H -2.80 -1.97 0.30; Sn -1.39 -2.92 -1.53; O -2.27 -1.40 -2.62; Sn -3.50 -0.25 -1.50; O 0.93 1.43 3.42; O -0.44 -2.21 3.84; O -2.11 -3.43 2.23; O -4.35 -1.74 -0.45; O -3.25 -0.37 3.56; O -2.55 -4.49 -0.57", "rates": {"25 °C": {"log10_prefactor_per_s": 14.4, "log10_rate_once_there_per_s": 2.4, "log10_rate_at_1_bar_per_s": -31.1, "its_range_over_the_methods": [-36.8, -30.4], "free_energy_of_reaction_eV": 1.99}, "400 °C": {"log10_prefactor_per_s": 13.7, "log10_rate_once_there_per_s": 8.4, "log10_rate_at_1_bar_per_s": -11.6, "its_range_over_the_methods": [-14.1, -11.3], "free_energy_of_reaction_eV": 2.67}, "900 °C": {"log10_prefactor_per_s": 13.5, "log10_rate_once_there_per_s": 10.5, "log10_rate_at_1_bar_per_s": -4.8, "its_range_over_the_methods": [-6.3, -4.6], "free_energy_of_reaction_eV": 3.55}}}, "doubts": ["Some of these results are doubtful; see the notes after them."], "notes_on_the_results": {"doubts": ["With the gas taken from the path's start, the film relaxes to a form 0.19 eV over its first, so energies over the bare film may be too high by as much, and the barrier off by as much."]}}, {"cell": 2, "atoms_M_and_X": [83, 25], "chosen_for": "a low top and low products", "outcome": "r²SCAN+rVV10's search for the path failed here. The search hadn't ended after 95 DFT calculations. A separate relaxation, from the potential's products, did converge, and only those products are given.", "over_the_free_gas_and_the_bare_film_eV": {"products": {"r²SCAN+rVV10": -0.03, "r²SCAN": 0.32, "rev-vdW-DF2": 0.31, "PBE0-D3(BJ)": -0.02}}, "r²SCAN+rVV10": {"zero-point_energies_to_add_eV": {"products": 0.13}, "bare_film": {"M's_neighbours_Å": "O 2.01, O 2.05, O 2.06, O 2.09, O 2.12, O 2.13", "X's_neighbours_Å": "Zn 2.00, Sn 2.02, Sn 2.06", "angles_at_X_from_M_degrees": [102, 141], "distances_Å": {"M–X": 2.06}, "Bader_charges": {"M": 2.54, "X": -1.28}, "gap_at_Γ_eV": {"r²SCAN+rVV10": 1.22, "PBE0-D3(BJ)": 3.13}}, "products": {"distances_Å": {"M–X": 2.69, "M–Y": 2.25, "Y–H": 3.61, "X–H": 1.01}, "Bader_charges": {"M": 2.46, "X": -1.31, "Y": -1.35, "H": 0.64}, "Y's_neighbours_Å": "H 1.03, H 1.03, Sn 2.25, Sn 2.26", "other_bonds_changed": {"made": {"O–Zn": 5, "O–Sn": 1, "Sn–N(Y)": 1}, "parted": {"O–Zn": 4}}, "gap_at_Γ_eV": {"r²SCAN+rVV10": 1.13, "PBE0-D3(BJ)": 3.07}}, "atoms_about_M_in_the_products_Å": "Sn(M) 0.00 0.00 0.00; O -0.61 -1.80 -0.56; O 0.28 1.99 0.55; O -0.91 -0.59 1.85; O 1.65 -0.56 1.26; O -2.06 0.77 -0.13; N(Y) 1.56 -0.54 -1.54; H 1.75 -1.50 -1.21; H 2.36 0.01 -1.21; O(X) -0.10 1.49 -2.23; H(H) -0.67 2.27 -1.95; Zn -1.78 2.71 0.23; Zn -1.49 0.38 -3.02; Zn -0.40 -2.64 -2.20; O -1.62 3.42 -1.68; O 2.58 -3.19 -0.61; Sn 2.02 -0.77 -3.73; O 0.44 -2.04 -3.80; O 3.01 1.04 -3.11; Sn 1.49 2.35 -3.48; O 2.13 3.46 -1.94; O 0.87 0.78 -4.59; O 3.44 -2.07 -3.15; O 0.33 3.91 -4.08; Sn -0.84 4.89 -2.78", "rates": {"25 °C": {"free_energy_of_reaction_eV": 0.57}, "400 °C": {"free_energy_of_reaction_eV": 1.24}, "900 °C": {"free_energy_of_reaction_eV": 2.09}}}}], "run_times": ["a relaxation of the film alone, in VASP, with no result: 4,453 s on 16 vCPUs (Intel Xeon).", "r²SCAN+rVV10 relaxation of the film alone, in VASP, 2 runs (105 atoms): 911 to 3,166 s each on 16 vCPUs (AMD EPYC).", "a search for the reaction's paths with the learned potential PET-MAD and D3(BJ), 2 runs (109 atoms): 4,151 to 5,907 s each on 8 vCPUs (Intel Xeon).", "r²SCAN+rVV10 search for the saddle and its two sides, in VASP, with the learned potential PET-MAD choosing the steps, 7 runs (109 atoms): 5,368 to 29,595 s each on 16 vCPUs (AMD EPYC, Intel Xeon).", "r²SCAN+rVV10 relaxation of the products, in VASP, with the learned potential PET-MAD choosing the steps, 7 runs (109 atoms): 963 to 4,570 s each on 16 vCPUs (AMD EPYC, Intel Xeon).", "single points in r²SCAN+rVV10, then rev-vdW-DF2, then r²SCAN, then PBE0-D3(BJ), in VASP, 16 runs (4 to 109 atoms): 165 to 13,031 s each on 16 vCPUs (AMD EPYC, Intel Xeon).", "vibrations of the reacting atoms, in VASP, with no result as it passed its time limit: 28,804 s on 16 vCPUs (Intel Xeon).", "r²SCAN+rVV10 vibrations of the reacting atoms, by finite differences, in VASP (109 atoms): 5,931 s on 32 vCPUs (Intel Xeon).", "r²SCAN+rVV10 vibrations of the reacting atoms, by finite differences, in VASP, 17 runs (105 to 109 atoms): 1,907 to 19,650 s each on 16 vCPUs (AMD EPYC, Intel Xeon).", "r²SCAN+rVV10 single points with no spin, opposed spins and as a triplet, in VASP, 9 runs (109 atoms): 1,995 to 5,081 s each on 16 vCPUs (AMD EPYC, Intel Xeon).", "r²SCAN+rVV10 relaxation of the film once the gas is taken out, in VASP, with the learned potential PET-MAD choosing the steps, 5 runs (105 atoms): 1,656 to 8,059 s each on 16 vCPUs (AMD EPYC, Intel Xeon).", "r²SCAN+rVV10 relaxation and vibrations of the free gas, in VASP (4 atoms): 650 s on 16 vCPUs (Intel Xeon)."]}